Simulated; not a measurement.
{"formula": "Ba6Ag5Au", "space_group": "Cmmm", "property": "orbital make-up of the electronic states", "method": {"name": "r²SCAN, with Löwdin's projections of the states", "program": "our DFT code", "known_error": "In our tests on 61 crystals, our DFT code and VASP agreed within 0.05 eV on a centre and 1 point on a share nine times in ten, but another choice of orbitals often changes a share by 10 to 60% of itself, and typically moves a centre by 0.1 eV, or by 0.3 for an early metal's d and 0.7 for a metal's p."}, "notes": ["Our DFT code projects the states on free atoms' orbitals, made orthogonal by Löwdin's method, and our own script averages over energy, so counts and shares are approximate.", "A shell's centre is the mean energy of the middle 80% of its filled states, over all its element's atoms, and its marks are the means around their 10% and 90% points. Its count includes its share of the bonds, so a formally empty shell has one too.", "Energies are from the Fermi level, and states are counted down to −12 eV, or −17 for Ba 5p. A shell may have gaps between its marks, so its centre is a mean and needn't be a level. Weight in a distant band can pull a mark far out, and the centre too.", "Densities of states are of both spins, and are converged to about 5%, except beside narrow peaks and in dips. Those at the Fermi level are averaged over about 0.1 eV, so beside a steep edge they take in its tail.", "The rest of the states lies in shells that aren't named, such as most elements' outer s, or in no orbital, as between the atoms. Most metals' empty p shells aren't projected on, so their neighbours' counts and shares take in part of that weight.", "The empty d shell of Ba is projected on for the shares, and not for the counts.", "The d shell of Ba is wide enough to take in part of the neighbours' states, so its weight at the Fermi level can be too high.", "These states are calculated without spin–orbit coupling, which would split Au 5d and Ba 5p."], "structure": {"cell": {"a": 5.739, "b": 17.273, "c": 8.118}, "sites": [["Ba", "4k", 0, 0, 0.2566], ["Ba", "8n", 0, 0.3363, 0.2518], ["Ag", "2b", 0.5, 0, 0], ["Ag", "4i", 0, 0.1664, 0], ["Ag", "4j", 0, 0.1716, 0.5], ["Au", "2c", 0.5, 0, 0.5]], "relaxed_in": "r²SCAN", "starting_structure": "a calculated one from the Alexandria database"}, "values": {"filled_shells": {"Ba 5p": {"electrons_per_atom": 6.0, "centre_eV": -14.39, "lower_mark_eV": -14.7, "upper_mark_eV": -14.1}, "Ag 4d": {"electrons_per_atom": 9.9, "centre_eV": -4.91, "lower_mark_eV": -5.1, "upper_mark_eV": -4.7}, "Au 5d": {"electrons_per_atom": 9.9, "centre_eV": -4.48, "lower_mark_eV": -4.7, "upper_mark_eV": -4.4}}, "states_at_the_fermi_level_per_eV_per_atom": 0.93, "mean_states_per_eV_per_atom_in_ranges_from_the_fermi_level": {"−1.5 to 0 eV": 0.34, "−0.3 to 0 eV": 0.77, "0 to 0.3 eV": 0.99, "0 to 1.5 eV": 0.98}, "shares_at_the_fermi_level_percent": {"Ba 5d": 66, "Ag 4d": 2, "Au 5d": 1, "the rest": 31}, "states_at_the_fermi_level_per_eV_per_atom_of_its_element": {"Ba 5d": 1.24, "Ag 4d": 0.037, "Au 5d": 0.059}}, "ground_state": {"method": "r²SCAN", "program": "our DFT code", "energy_above_hull_meV_per_atom": 37, "magnetic_order": "none"}, "notes_on_the_results": {"notes": ["Within 1.5 eV of the Fermi level the density of states, per eV and atom and averaged over about 0.1 eV, is highest (1.66) at +1.30 eV. It stays above half of that from +0.98 to +1.48 eV. Within 1.5 eV of the Fermi level it is lowest (0.038) at the lower end of that range."]}, "run_times": {"this_property": ["Our DFT code, r²SCAN single point with density of states, 2 runs (12 atoms, 245 k-points, 1,152-point k-mesh for the density of states): 56 to 78 s each on 16 vCPUs (AMD EPYC).", "Of these, the runs added for the analysis of the shells (methods run: r²SCAN) used 15 vCPU-minutes.", "Of these, the runs added for the analysis of the Fermi level (methods run: r²SCAN) used 21 vCPU-minutes.", "A calculation may also rest on runs that weren't added for it."]}}